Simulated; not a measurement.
{"formula": "Gd3NbO7", "space_group": "Cmcm", "property": "a calculation that gave no result", "of": {"calculation": "the vibrations' shifts with pressure"}, "method": {"name": "the vibrations' shifts with pressure, for the crystal as relaxed in r²SCAN", "program": "dft"}, "notes": ["The remaining notes are on the crystal's structure and ground state.", "In a wide-gap oxide of Ti, V, Nb, Ta, Mo or W, the gap in r²SCAN is typically 0 to 15% below the measured edge of absorption, by our tests.", "r²SCAN can choose the wrong magnetic order, or give one to a crystal that really has none."], "caution": "The crystal's structure or ground state is in some doubt; see the notes after the results.", "structure": {"cell": {"a": 7.479, "b": 10.616, "c": 7.562}, "sites": [["Gd", "4a", 0, 0, 0], ["Gd", "8g", 0.2325, 0.2678, 0.25], ["Nb", "4b", 0, 0.5, 0], ["O", "4c", 0, 0.1365, 0.25], ["O", "4c", 0, 0.436, 0.25], ["O", "4c", 0, 0.871, 0.25], ["O", "16h", 0.1952, 0.3765, 0.5315]], "relaxed_in": "r²SCAN", "starting_structure": "a calculated one from the Materials Project"}, "ground_state": {"method": "r²SCAN", "program": "dft", "energy_above_hull_meV_per_atom": 0, "magnetic_order": "antiferromagnetic", "kind_of_order_is_decided_in_this_method": false}, "notes_on_the_results": {"notes": ["No shifts with pressure are given, since the atoms move on by up to 0.20 Å once they are relaxed more tightly, even with no strain.", "The remaining notes are on the crystal's structure and ground state.", "The magnetic order is undecided, since the lowest states are too close to rank with confidence.", "The gap depends on the order: in r²SCAN and on the same k-points, another state, with a net moment of 7.0 μB per formula unit, has a gap that is 0.19 eV narrower."]}, "run_times": {"this_calculation": ["r²SCAN relaxation in a fixed cell, 8 runs (22 atoms, 128 k-points, spin-polarised): from 90 s (4 steps) to 3.6 min (10 steps) on 16 vCPUs (AMD EPYC), summing to 20 min."]}}